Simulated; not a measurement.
{"formula": "PbFe2Cl8", "space_group": "C2/m", "property": "Bader charges", "method": {"name": "r²SCAN+U+rVV10 (U = 2.5 eV on Fe), with Bader's analysis of the density", "program": "our DFT code", "known_error": "In our tests on over 100 crystals, our DFT code's and VASP's mean charges of an element differed by 0.01 e in the median, and by about 0.3 e at most, in perchlorates, where our DFT code's match a calculation with all the electrons."}, "notes": ["Sites are numbered by element in the order of the structure's list, and are given only where an element's atoms differ by 0.05 e or more.", "A Bader charge is not an oxidation state: in a salt it's usually smaller, and in an alloy it also counts how the atoms share the space.", "Our own script averages the atoms' charges, and gives any maximum of the density on a bond between two like atoms of a non-metal or metalloid to those atoms.", "The values leave out spin–orbit coupling.", "The remaining notes are on the crystal's structure and ground state.", "In our tests on five chlorides and bromides, the gap in r²SCAN with a U was up to 1.5 eV too narrow.", "r²SCAN+U+rVV10 can choose the wrong magnetic order, or give one to a crystal that really has none."], "caution": "The crystal's structure or ground state is in some doubt; see the notes after the results.", "values": {"mean_charges_e": {"Pb": 1.39, "Fe": 1.61, "Cl": -0.58}, "charges_of_unlike_sites_e": {"Cl1": -0.61, "Cl2": -0.55, "Cl3": -0.57}, "mean_basin_volumes_Å3": {"Pb": 24.3, "Fe": 11.2, "Cl": 32.1}}, "structure": {"cell": {"a": 12.684, "b": 7.167, "c": 6.976, "beta": 104.16}, "sites": [["Pb", "2a", 0, 0, 0], ["Fe", "4i", 0.2036, 0, 0.6797], ["Cl", "4i", 0.1747, 0, 0.351], ["Cl", "4i", 0.3791, 0, 0.7896], ["Cl", "8j", 0.1189, 0.2382, 0.7821]], "relaxed_in": "r²SCAN+U+rVV10 (U = 2.5 eV on Fe)", "starting_structure": "a calculated one from the Alexandria database"}, "ground_state": {"method": "r²SCAN+U+rVV10", "program": "our DFT code", "energy_above_hull_meV_per_atom": 64, "magnetic_order": "antiferromagnetic"}, "notes_on_the_results": {"notes": ["The remaining notes are on the crystal's structure and ground state.", "The crystal's relaxation moved far from the starting structure.", "Another structure of this formula, one built by analogy with a form of SrFe₂Cl₈, in space group C2/c, lies 10 meV per atom below the crystal."]}, "run_times": {"this_property": ["Our DFT code, r²SCAN+U+rVV10 single point with Bader charges (22 atoms, 72 k-points, spin-polarised): 35 s on 16 vCPUs (AMD EPYC)."]}}